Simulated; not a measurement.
{"formula": "MgTiF6", "space_group": "R-3", "property": "lattice thermal conductivity", "of": {"temperature_K": 300}, "method": {"name": "the phonons' Boltzmann equation with three-phonon, four-phonon and isotope scattering, and wave-like tunnelling between branches, on forces from r²SCAN", "program": "The DFT code, phono3py 4.13 and FourPhonon 1.3, with our own scripts for the force constants", "known_error": "In our test of r²SCAN near 300 K on 44 crystals that are bonded in three dimensions, it lay typically 13% above single crystals' measured values and 50% above polycrystals', and one in ten was off by a factor of 2."}, "notes": ["The crystal is taken as perfectly ordered, and any mixing of its elements on one kind of site, as in a solid solution, would usually lower the conductivity, and greatly if their masses differ widely.", "The conductivity is a mean over directions, for the perfect lattice as it is at 0 K, whether or not that survives to this temperature.", "The force constants were fitted to the forces in 170 randomly displaced supercells, with Born charges found by perturbation theory with r²SCAN.", "The strongest bonds set the cubic forces' share, which says little of a loosely held atom.", "The carriers' medians are weighted by the heat that each mode carries, and that of the free path needn't be the product of the other two. These medians follow whichever modes still carry the heat, so more scattering can raise them.", "Branches are counted from the lowest at each wavevector.", "The phonons' mesh has 1,089 wavevectors, and a listed mode's share of the heat is that of all its equivalent wavevectors together. The modes nearest Γ also stand for the longer waves that the mesh misses, so their shares, and those of the lowest frequencies, depend on the mesh. The four-phonon rates are sampled at random, so the lifetime and share of a mode that is scattered mostly that way can be far off.", "Tunnelling between branches is in the conductivity, and is left out of the shares of the heat and of the medians.", "Wavevectors q are in the reciprocal axes of the conventional cell.", "The remaining notes are on the crystal's structure and ground state.", "The gap of a halide in r²SCAN is typically 25 to 35% too narrow, by our tests."], "structure": {"cell": {"a": 5.241, "c": 13.344}, "sites": [["Mg", "3a", 0, 0, 0], ["Ti", "3b", 0, 0, 0.5], ["F", "18f", 0.0101, 0.425, 0.2475]], "relaxed_in": "r²SCAN", "starting_structure": "a calculated one from the Materials Project"}, "values": {"conductivity_W_per_m_K": 4.1, "conductivity_by_axis_W_per_m_K": {"a": 3.8, "b": 3.8, "c": 4.8}, "isotopically_pure_conductivity_W_per_m_K": 4.2, "conductivity_in_100_nm_grains_W_per_m_K": 3.8, "conductivity_by_axis_within_one_100_nm_grain_W_per_m_K": {"a": 3.5, "b": 3.5, "c": 4.3}, "frequency_below_which_heat_is_carried_in_100_nm_grains_cm-1": {"50%": 104, "90%": 359}, "percent_of_heat_by_the_lowest_three_branches_in_100_nm_grains": 56, "lattice_thermal_diffusivity_mm2_per_s": 1.6, "isochoric_heat_capacity_MJ_per_m3_K": 2.52, "heat_carriers": {"median_free_path_nm": 4.7, "median_speed_km_per_s": 2.5, "median_lifetime_ps": 2.0, "percent_of_heat_capacity_that_carries_half_the_heat": 6.7}, "frequency_below_which_heat_is_carried_cm-1": {"50%": 97, "90%": 323}, "percent_of_heat_by_frequency_cm-1": {"0 to 50": 20, "50 to 100": 32, "100 to 150": 20, "150 to 200": 7, "200 to 250": 3, "250 to 300": 6, "300 to 350": 3, "350 to 400": 4, "400 to 450": 1, "over 450": 5}, "percent_of_heat_by_branch": {"1": 24, "2": 22, "3": 15, "4": 5, "5": 5, "6": 3, "7 to 24": 27}, "modes_that_carry_the_most_heat": [{"branch": 2, "at": "q = (1/11, 0, 0)", "equivalent_wavevectors": 6, "frequency_cm-1": 24, "speed_km_per_s": 4.0, "lifetime_ps": 19, "percent_of_heat": 3.0}, {"branch": 1, "at": "q = (1/11, 0, 0)", "equivalent_wavevectors": 6, "frequency_cm-1": 20, "speed_km_per_s": 3.7, "lifetime_ps": 13, "percent_of_heat": 1.8}, {"branch": 3, "at": "q = (1/11, 0, 0)", "equivalent_wavevectors": 6, "frequency_cm-1": 31, "speed_km_per_s": 5.0, "lifetime_ps": 6.3, "percent_of_heat": 1.5}, {"branch": 2, "at": "q = (0, 1/11, 1/3)", "equivalent_wavevectors": 6, "frequency_cm-1": 34, "speed_km_per_s": 3.6, "lifetime_ps": 11, "percent_of_heat": 1.5}, {"branch": 3, "at": "q = (0, 0, 1/3)", "equivalent_wavevectors": 2, "frequency_cm-1": 44, "speed_km_per_s": 5.1, "lifetime_ps": 11, "percent_of_heat": 1.3}, {"branch": 1, "at": "q = (0, 1/11, 1/3)", "equivalent_wavevectors": 6, "frequency_cm-1": 29, "speed_km_per_s": 2.9, "lifetime_ps": 12, "percent_of_heat": 1.0}, {"branch": 1, "at": "q = (1/11, 0, 1/3)", "equivalent_wavevectors": 6, "frequency_cm-1": 27, "speed_km_per_s": 2.6, "lifetime_ps": 14, "percent_of_heat": 1.0}, {"branch": 2, "at": "q = (1/11, 1/11, 1/3)", "equivalent_wavevectors": 6, "frequency_cm-1": 46, "speed_km_per_s": 3.8, "lifetime_ps": 7.3, "percent_of_heat": 0.8}], "heat_capacity_weighted_anharmonic_linewidth_percent_of_frequency": 3.1, "cubic_forces_at_classical_thermal_displacements_percent_of_harmonic": 18, "four_phonon_percent_of_heat_carrying_phonons_scattering": 21, "tunnelling_percent_of_conductivity": 11}, "ground_state": {"method": "r²SCAN", "program": "dft", "energy_above_hull_meV_per_atom": 0, "magnetic_order": "none"}, "notes_on_the_results": {"notes": ["The conductivity would be 28% higher without four-phonon scattering, and 4% lower in the relaxation-time approximation.", "Our own correction for the longest sound waves, which phono3py's mesh samples poorly, gives 5% of the conductivity.", "The grains' walls are taken to scatter every phonon. The conductivity in grains includes 0.45 W/(m K) of tunnelling, which was calculated again with the walls' scattering added to the modes' widths. The values by axis within one grain include tunnelling.", "Tunnelling isn't calculated again for the mean values without four-phonon scattering and with one isotope of each element, but is held at 0.45 W/(m K).", "By the fitted force constants, the lowest optical mode at Γ is 79 cm⁻¹, with 100% of its kinetic energy on F; and the lowest mode of the waves that double the cell, at q = (0, 1/2, 1), is 76 cm⁻¹, with 57% of its kinetic energy on F, 28% on Ti and 14% on Mg. A mode can be low because its atoms are heavy, so these shares needn't show which atom is held most loosely.", "A separate calculation of its harmonic spectrum, by frozen waves, found no imaginary mode at its own wavevectors."]}, "run_times": {"this_property": ["Drawing of randomly displaced supercells: 2 s on 4 vCPUs (AMD EPYC).", "r²SCAN single point, 174 runs: from 6 s (24 atoms, 12 k-points) to 21 s (40 atoms, 12 k-points) on 4 vCPUs (AMD EPYC), summing to 35 min.", "r²SCAN DFPT permittivity and Born charges with their ground state (8 atoms, 98 k-points, further k-points of its own for the field's response): 6 s on 16 vCPUs (AMD EPYC).", "phono3py and FourPhonon, phonon Boltzmann transport with three-phonon scattering and randomly sampled four-phonon processes, after a fit of force constants to given forces (8 atoms, 1,089 three-phonon q-points): 3.4 min on 16 vCPUs (AMD EPYC).", "Together these used 3.3 vCPU-hours."]}}